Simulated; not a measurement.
{"formula": "C14H21NO4", "space_group": "P-1", "property": "spin–orbit splittings at the band edges", "method": {"name": "r²SCAN with spin–orbit coupling", "program": "dft", "known_error": "In our tests on 11 semiconductors with no atom heavier than tellurium, r²SCAN's split-off energies were typically 5% under the measured ones (in Carrier and Wei, arXiv:cond-mat/0403409), while its gaps are usually too narrow, and its spin splittings have had only one test against measurement (Sakano et al., arXiv:1205.3005)."}, "notes": ["The bands, and so the gap, were made self-consistent with spin–orbit coupling, with no atom moved.", "The crystal has an inversion, which with time reversal keeps every level twofold, so no band's spins are split.", "Coordinates of k are in the reciprocal axes of the conventional cell.", "The remaining notes are on the crystal's structure and ground state.", "In a crystal of molecules, the gap in r²SCAN+rVV10 was typically 35 to 45% narrower than by G₀W₀ in our tests."], "values": {"r²SCAN_gap_without_the_coupling_eV": 2.84, "r²SCAN_gap_with_the_coupling_eV": 2.84, "valence_top_at": "zone-boundary point k = (0, 0.5, 0.5)", "conduction_bottom_at": "zone-boundary point k = (0.5, 0.5, 0)", "valence_spin_splitting_meV": 0, "valence_spin_splitting_coefficient_α_eV_Å": 0, "conduction_spin_splitting_meV": 0, "conduction_spin_splitting_coefficient_α_eV_Å": 0}, "structure": {"cell": {"a": 8.382, "b": 9.29, "c": 9.518, "alpha": 74.2, "beta": 69.21, "gamma": 83.54}, "sites": [["C", "2i", 0.018, 0.4174, 0.3338], ["C", "2i", 0.0162, 0.9409, 0.3182], ["C", "2i", 0.0775, 0.6702, 0.234], ["C", "2i", 0.0565, 0.2367, 0.792], ["C", "2i", 0.0892, 0.0972, 0.7524], ["C", "2i", 0.0953, 0.2994, 1.0026], ["C", "2i", 0.1523, 0.85, 0.3413], ["C", "2i", 0.1859, 0.7151, 0.2973], ["C", "2i", 0.2276, 0.0078, 0.7887], ["C", "2i", 0.4118, 0.6408, 0.8455], ["C", "2i", 0.4334, 0.6661, 0.3685], ["C", "2i", 0.4042, 0.1645, 0.3753], ["C", "2i", 0.4498, 0.8071, 0.7803], ["C", "2i", 0.4922, 0.8669, 0.8964], ["H", "2i", -0.0265, 0.3601, 0.0232], ["H", "2i", 0.011, 0.9562, 0.645], ["H", "2i", 0.0293, 0.3156, 0.2951], ["H", "2i", 0.0779, 0.4011, 0.4221], ["H", "2i", 0.0785, 0.1882, 0.0828], ["H", "2i", 0.1173, 0.5542, 0.6186], ["H", "2i", 0.1866, 0.3626, 0.0184], ["H", "2i", 0.2278, 0.8819, 0.3992], ["H", "2i", 0.2856, 0.0453, 0.8565], ["H", "2i", 0.3219, 0.618, 0.9642], ["H", "2i", 0.2862, 0.2123, 0.3568], ["H", "2i", 0.372, 0.6823, 0.4855], ["H", "2i", 0.3585, 0.6016, 0.7737], ["H", "2i", 0.386, 0.0449, 0.4294], ["H", "2i", 0.3837, 0.859, 1.0039], ["H", "2i", 0.4039, 0.2021, 0.075], ["H", "2i", 0.4285, 0.2169, 0.4551], ["H", "2i", 0.4928, 0.7703, 0.2899], ["H", "2i", 0.4636, 0.0181, 0.1506], ["H", "2i", 0.5303, 0.5787, 0.8456], ["H", "2i", 0.5314, 0.5787, 0.366], ["O", "2i", 0.1015, 0.5334, 0.2005], ["O", "2i", 0.1662, 0.2856, 0.8454], ["O", "2i", 0.2411, 0.8288, 0.6606], ["O", "2i", 0.3141, 0.6184, 0.315], ["N", "2i", 0.2935, 0.8857, 0.7448]], "relaxed_in": "r²SCAN+rVV10", "starting_structure": "a measured one from the Crystallography Open Database"}, "ground_state": {"method": "r²SCAN+rVV10", "program": "dft", "energy_above_hull_meV_per_atom": 236, "magnetic_order": "none"}, "notes_on_the_results": {"notes": ["Without the coupling, neither edge is a threefold level that lies clear of the other bands, so no split-off energy is given.", "The remaining notes are on the crystal's structure and ground state.", "Its volume ends 9% smaller than in the measured structure from which it began. The calculation leaves out thermal and zero-point expansion."]}, "run_times": {"this_property": ["r²SCAN single point, 2 runs (80 atoms): 6 s (18 k-points) and 19 s (64 k-points) on 16 vCPUs (AMD EPYC).", "r²SCAN single point with band energies, 3 runs (80 atoms, 18 k-points): from 15 s (bands at 15 k-points) to 38 s (bands at 68 k-points) on 16 vCPUs, summing to 89 s.", "r²SCAN+SOC single point with band energies (80 atoms, 18 k-points, with a search for the band edges over many further k-points): 27 s on 16 vCPUs (AMD EPYC).", "Together these used 38 vCPU-minutes."]}}